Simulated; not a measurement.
{"material": "β-AlIn₀.₂₅Ga₀.₇₅O₃/β-Al₁.₂₅In₀.₅Ga₀.₂₅O₃ on β-Al₁.₂₅In₀.₅Ga₀.₂₅O₃(001)", "family": "junctions of β-Ga₂O₃'s alloys", "design": {"substrate": "beta-Al1.25In0.5Ga0.25O3", "face": "001", "first": "beta-AlIn0.25Ga0.75O3", "second": "beta-Al1.25In0.5Ga0.25O3"}, "junction": "β-AlIn₀.₂₅Ga₀.₇₅O₃/β-Al₁.₂₅In₀.₅Ga₀.₂₅O₃ on β-Al₁.₂₅In₀.₅Ga₀.₂₅O₃(001)", "structure": "β-gallia", "substrate": "β-Al₁.₂₅In₀.₅Ga₀.₂₅O₃", "face": "(001)", "method": {"program": "dft", "version": "0.2.0 for most permittivities and relaxations of superlattices", "settings": "PAW at 520 eV. Each layer is relaxed in r²SCAN as a strained bulk crystal. Its band edges are those of a dielectric-dependent hybrid, which is PBE0 with its share of exact exchange set once to the inverse of the layer's electronic permittivity in r²SCAN. r²SCAN adds the shifts from a finer k-mesh and from spin–orbit coupling. The potentials at the atoms of an r²SCAN superlattice line up the two layers, whose middles are held while the interfaces relax, and the barriers are the mean of its two interfaces'."}, "check_against_measurements": {"summary": "The barrier for electrons was compared with 10 measured junctions of β-(Al,Ga)₂O₃ on β-Ga₂O₃ (Bhuiyan et al., 2020, 2021 and 2023; Wakabayashi et al., 2018), each a valence offset from photoemission plus measured gaps, with up to 52% Al, which was rounded to eighths. Its mean error was 0.07 eV in a value and 0.12 eV in a change between two junctions, but nine of the ten come from one laboratory and are uncertain by 0.15 to 0.2 eV, and four are on (100), which isn't offered here since its calculated value depends by up to 0.2 eV on where the alloy's cell is cut. The barrier for holes, on which the type of alignment rests, failed its check, and the face's effect, alloys with In or more Al, other substrates and the gaps are unchecked.", "properties": {"barrier for electrons": {"bar": "met", "least_change_taken_as_resolved": "0.2 eV"}}, "failed": {"barrier for holes": "an error in a change of 0.133 eV, against a bar of 0.06 and 0.125 for predicting no change"}}, "warnings": "An alloy is one small ordered cell, the interfaces are undoped, and the atoms don't vibrate. Whether a layer could be grown, or would relax its strain, separate or take another structure, is untested.", "definitions": "The barrier for electrons is the second layer's conduction edge less the first's, and that for holes is the first's valence edge less the second's. Of the four methods, the last is the result, and the only one that the check against measurements speaks of. The substrate only sets the lattice in the plane. Strain is positive under tension, against a lattice that in an alloy is interpolated linearly between calculated ones.", "barriers_from_the_first_layer_into_the_second_eV": {"r²SCAN": {"electrons": -0.089, "holes": -0.032}, "HSE06": {"electrons": -0.12, "holes": -0.024}, "dielectric-dependent hybrid": {"electrons": -0.1, "holes": 0.035}, "that hybrid with spin–orbit coupling": {"electrons": -0.1, "holes": 0.036}}, "calculated_alignment": "between straddling and staggered, as one barrier is under 0.1 eV", "layers": [{"material": "β-AlIn₀.₂₅Ga₀.₇₅O₃", "is_an_ordered_model_of_an_alloy": true, "strains_along_the_cell_vectors_in_the_plane_percent": [1.03, 1.03], "principal_strains_in_the_plane_percent": [1.03, 1.03], "strain_along_the_growth_percent": -0.31, "mean_bonds_A": {"In–O": 2.138, "Al–O": 1.963, "Ga–O in tetrahedra": 1.846, "Al–O in tetrahedra": 1.801}, "electronic_permittivity_r2scan": 3.41, "share_of_exact_exchange": 0.293, "orbitals_of_the_edges_r2scan": {"valence": {"O 2p": 0.98, "Al 3p": 0.007}, "conduction": {"O 2s": 0.284, "O 2p": 0.089, "In 5s": 0.161, "Al 3s": 0.144, "Al 3p": 0.009, "Ga 4s": 0.3, "Ga 4p": 0.01}}, "gap_eV": {"r²SCAN": 3.384, "HSE06": 4.478, "dielectric-dependent hybrid": 5.644, "that hybrid with spin–orbit coupling": 5.645}, "structure_before_relaxing_A": {"symbols": ["O", "O", "O", "O", "O", "O", "O", "O", "O", "O", "O", "O", "In", "Al", "Al", "Al", "Ga", "Ga", "Al", "Ga"], "cell": [[12.339, 0.0, 0.0], [0.0, 3.052, 0.0], [-1.332491, 0.0, 5.574649]], "positions": [[1.889361, 0.0, 0.613211], [8.058861, 1.526, 0.613211], [5.777694, 0.0, 1.432685], [11.947194, 1.526, 1.432685], [9.622055, 0.0, 2.436122], [3.452555, 1.526, 2.436122], [1.384455, 0.0, 3.138527], [7.553955, 1.526, 3.138527], [5.228815, 0.0, 4.141964], [-0.940685, 1.526, 4.141964], [9.117148, 0.0, 4.961438], [2.947648, 1.526, 4.961438], [7.725338, 0.0, 1.75044], [1.555838, 1.526, 1.75044], [3.281171, 0.0, 3.824209], [9.450671, 1.526, 3.824209], [10.955329, 0.0, 1.142803], [4.785829, 1.526, 1.142803], [0.05118, 0.0, 4.431846], [6.22068, 1.526, 4.431846]]}, "structure_after_relaxing_A": {"symbols": ["O", "O", "O", "O", "O", "O", "O", "O", "O", "O", "O", "O", "In", "Al", "Al", "Al", "Ga", "Ga", "Al", "Ga"], "cell": [[12.339, 0.0, 0.0], [0.0, 3.052, 0.0], [-1.368824, 0.0, 5.591793]], "positions": [[1.807125, 0.0, 0.62514], [8.10118, 1.526, 0.443722], [5.592742, 0.0, 1.364564], [12.036535, 1.526, 1.499062], [9.764597, 0.0, 2.571949], [3.300852, 1.526, 2.409664], [1.33906, 0.0, 3.186704], [7.628222, 1.526, 3.314056], [5.059778, 0.0, 4.053175], [-0.867771, 1.526, 4.221451], [9.305115, 0.0, 5.011185], [2.898998, 1.526, 4.864549], [7.694978, 0.0, 1.782085], [1.51032, 1.526, 1.766333], [3.170844, 0.0, 3.767737], [9.59137, 1.526, 3.92831], [11.052992, 0.0, 1.213546], [4.606743, 1.526, 1.067817], [0.038269, 0.0, 4.472855], [6.069817, 1.526, 4.354029]]}}, {"material": "β-Al₁.₂₅In₀.₅Ga₀.₂₅O₃", "is_an_ordered_model_of_an_alloy": true, "strains_along_the_cell_vectors_in_the_plane_percent": [0.0, 0.0], "principal_strains_in_the_plane_percent": [-0.0, 0.0], "strain_along_the_growth_percent": 0.57, "mean_bonds_A": {"In–O": 2.14, "Al–O": 1.974, "Al–O in tetrahedra": 1.784, "Ga–O in tetrahedra": 1.825}, "electronic_permittivity_r2scan": 3.33, "share_of_exact_exchange": 0.301, "orbitals_of_the_edges_r2scan": {"valence": {"O 2p": 0.969, "Al 3p": 0.019}, "conduction": {"O 2s": 0.271, "O 2p": 0.115, "In 5s": 0.273, "In 5p": 0.021, "Al 3s": 0.17, "Al 3p": 0.009, "Ga 4s": 0.14}}, "gap_eV": {"r²SCAN": 3.263, "HSE06": 4.335, "dielectric-dependent hybrid": 5.579, "that hybrid with spin–orbit coupling": 5.581}, "structure_before_relaxing_A": {"symbols": ["O", "O", "O", "O", "O", "O", "O", "O", "O", "O", "O", "O", "In", "Al", "In", "Al", "Al", "Al", "Al", "Ga"], "cell": [[12.339, 0.0, 0.0], [0.0, 3.052, 0.0], [-1.302535, 0.0, 5.647745]], "positions": [[1.892656, 0.0, 0.621252], [8.062156, 1.526, 0.621252], [5.785393, 0.0, 1.45147], [11.954893, 1.526, 1.45147], [9.635145, 0.0, 2.468064], [3.465645, 1.526, 2.468064], [1.40132, 0.0, 3.17968], [7.57082, 1.526, 3.17968], [5.251073, 0.0, 4.196274], [-0.918427, 1.526, 4.196274], [9.143809, 0.0, 5.026493], [2.974309, 1.526, 5.026493], [7.734744, 0.0, 1.773392], [1.565244, 1.526, 1.773392], [3.301721, 0.0, 3.874353], [9.471221, 1.526, 3.874353], [10.96147, 0.0, 1.157788], [4.79197, 1.526, 1.157788], [0.074995, 0.0, 4.489957], [6.244495, 1.526, 4.489957]]}, "structure_after_relaxing_A": {"symbols": ["O", "O", "O", "O", "O", "O", "O", "O", "O", "O", "O", "O", "In", "Al", "In", "Al", "Al", "Al", "Al", "Ga"], "cell": [[12.339, 0.0, 0.0], [0.0, 3.052, 0.0], [-1.257452, 0.0, 5.680108]], "positions": [[1.682344, 0.0, 0.546495], [8.178203, 1.526, 0.579709], [5.603687, 0.0, 1.433982], [11.922593, 1.526, 1.427704], [9.861002, 0.0, 2.579857], [3.318072, 1.526, 2.239357], [1.226405, 0.0, 3.100037], [7.797437, 1.526, 3.419988], [5.401634, 0.0, 4.196953], [-0.82946, 1.526, 4.246765], [9.408895, 0.0, 5.124836], [2.960213, 1.526, 5.162969], [7.758083, 0.0, 1.904318], [1.420105, 1.526, 1.667965], [3.27981, 0.0, 3.797756], [9.679721, 1.526, 3.995256], [11.041863, 0.0, 1.195815], [4.717259, 1.526, 1.137311], [0.037813, 0.0, 4.479862], [6.349803, 1.526, 4.564146]]}}], "superlattice": {"thicknesses_A": {"β-Al₁.₂₅In₀.₅Ga₀.₂₅O₃": 14.2, "β-AlIn₀.₂₅Ga₀.₇₅O₃": 14.0}, "atoms_held": [1, 4, 7, 10, 13, 16, 19, 21, 23, 25, 26, 28, 31, 34, 37, 39, 41, 44, 46, 48, 51, 53, 54, 56, 58, 60, 63, 66, 69, 72, 75, 78, 80, 82, 85, 88, 91, 93, 95, 98], "structure_before_relaxing_A": {"symbols": ["O", "O", "O", "O", "O", "O", "O", "O", "O", "O", "O", "O", "O", "O", "O", "O", "O", "O", "O", "O", "O", "O", "O", "O", "O", "O", "O", "O", "O", "O", "In", "In", "In", "Al", "Al", "Al", "In", "In", "Al", "Al", "Al", "Al", "Al", "Al", "Al", "Al", "Al", "Al", "Ga", "Ga", "O", "O", "O", "O", "O", "O", "O", "O", "O", "O", "O", "O", "O", "O", "O", "O", "O", "O", "O", "O", "O", "O", "O", "O", "O", "O", "O", "O", "O", "O", "In", "In", "Al", "Al", "Al", "Al", "Al", "Al", "Al", "Al", "Ga", "Ga", "Ga", "Ga", "Al", "Al", "Al", "Ga", "Ga", "Ga"], "cell": [[12.339, 0.0, 0.0], [0.0, 3.052, 0.0], [5.77331, 0.0, 28.179752]], "positions": [[1.682344, 0.0, 0.546495], [12.763892, 0.0, 6.226603], [11.50644, 0.0, 11.906711], [8.178203, 1.526, 0.579709], [6.920751, 1.526, 6.259817], [5.663299, 1.526, 11.939925], [5.603687, 0.0, 1.433982], [4.346235, 0.0, 7.11409], [3.088783, 0.0, 12.794198], [11.922593, 1.526, 1.427704], [10.665141, 1.526, 7.107812], [9.407689, 1.526, 12.78792], [9.861002, 0.0, 2.579857], [8.60355, 0.0, 8.259965], [7.346098, 0.0, 13.940073], [3.318072, 1.526, 2.239357], [2.06062, 1.526, 7.919465], [13.142168, 1.526, 13.599573], [1.226405, 0.0, 3.100037], [12.307953, 0.0, 8.780145], [7.797437, 1.526, 3.419988], [6.539985, 1.526, 9.100096], [5.401634, 0.0, 4.196953], [4.144182, 0.0, 9.877061], [11.50954, 1.526, 4.246765], [10.252088, 1.526, 9.926873], [9.408895, 0.0, 5.124836], [8.151443, 0.0, 10.804944], [2.960213, 1.526, 5.162969], [14.041761, 1.526, 10.843077], [7.758083, 0.0, 1.904318], [6.500631, 0.0, 7.584426], [5.243179, 0.0, 13.264534], [1.420105, 1.526, 1.667965], [12.501653, 1.526, 7.348073], [11.244201, 1.526, 13.028181], [3.27981, 0.0, 3.797756], [2.022358, 0.0, 9.477864], [9.679721, 1.526, 3.995256], [8.422269, 1.526, 9.675364], [11.041863, 0.0, 1.195815], [9.784411, 0.0, 6.875923], [8.526959, 0.0, 12.556031], [4.717259, 1.526, 1.137311], [3.459807, 1.526, 6.817419], [14.541355, 1.526, 12.497527], [12.376813, 0.0, 4.479862], [11.119361, 0.0, 10.15997], [6.349803, 1.526, 4.564146], [5.092351, 1.526, 10.244254], [10.318083, 0.0, 17.621306], [8.949259, 0.0, 23.213099], [4.273138, 1.526, 17.439888], [15.243314, 1.526, 23.031681], [14.1037, 0.0, 18.36073], [12.734876, 0.0, 23.952523], [8.208493, 1.526, 18.495228], [6.839669, 1.526, 24.087021], [5.936555, 0.0, 19.568115], [16.906731, 0.0, 25.159908], [11.81181, 1.526, 19.40583], [10.442986, 1.526, 24.997623], [11.218842, 0.0, 14.591077], [9.850018, 0.0, 20.18287], [8.481194, 0.0, 25.774663], [5.169004, 1.526, 14.718429], [16.13918, 1.526, 20.310222], [14.770356, 1.526, 25.902015], [14.93956, 0.0, 15.457548], [13.570736, 0.0, 21.049341], [12.201912, 0.0, 26.641134], [9.012011, 1.526, 15.625824], [7.643187, 1.526, 21.217617], [6.274363, 1.526, 26.80941], [6.845897, 0.0, 16.415558], [5.477073, 0.0, 22.007351], [16.447249, 0.0, 27.599144], [12.77878, 1.526, 16.268922], [11.409956, 1.526, 21.860715], [10.041132, 1.526, 27.452508], [3.866936, 0.0, 18.778251], [14.837112, 0.0, 24.370044], [10.021278, 1.526, 18.762499], [8.652454, 1.526, 24.354292], [13.050626, 0.0, 15.17211], [11.681802, 0.0, 20.763903], [10.312978, 0.0, 26.355696], [7.132152, 1.526, 15.332683], [5.763328, 1.526, 20.924476], [16.733504, 1.526, 26.516269], [7.22495, 0.0, 18.209712], [5.856126, 0.0, 23.801505], [13.117701, 1.526, 18.063983], [11.748877, 1.526, 23.655776], [9.918051, 0.0, 15.877228], [8.549227, 0.0, 21.469021], [7.180403, 0.0, 27.060814], [3.610599, 1.526, 15.758402], [14.580775, 1.526, 21.350195], [13.211951, 1.526, 26.941988]]}, "structure_after_relaxing_A": {"symbols": ["O", "O", "O", "O", "O", "O", "O", "O", "O", "O", "O", "O", "O", "O", "O", "O", "O", "O", "O", "O", "O", "O", "O", "O", "O", "O", "O", "O", "O", "O", "In", "In", "In", "Al", "Al", "Al", "In", "In", "Al", "Al", "Al", "Al", "Al", "Al", "Al", "Al", "Al", "Al", "Ga", "Ga", "O", "O", "O", "O", "O", "O", "O", "O", "O", "O", "O", "O", "O", "O", "O", "O", "O", "O", "O", "O", "O", "O", "O", "O", "O", "O", "O", "O", "O", "O", "In", "In", "Al", "Al", "Al", "Al", "Al", "Al", "Al", "Al", "Ga", "Ga", "Ga", "Ga", "Al", "Al", "Al", "Ga", "Ga", "Ga"], "cell": [[12.339, 0.0, 0.0], [0.0, 3.052, 0.0], [5.77331, 0.0, 28.179752]], "positions": [[1.716824, 0.0, 0.584799], [12.763892, 0.0, 6.226603], [11.528491, 0.0, 11.939457], [8.038872, 1.526, 0.489798], [6.920751, 1.526, 6.259817], [5.681443, 1.526, 11.92787], [5.55389, 0.0, 1.392336], [4.346235, 0.0, 7.11409], [3.050321, 0.0, 12.755986], [11.943641, 1.526, 1.450946], [10.665141, 1.526, 7.107812], [9.438796, 1.526, 12.837002], [9.837475, 0.0, 2.560116], [8.60355, 0.0, 8.259965], [7.325897, 0.0, 13.923369], [3.325271, 1.526, 2.21403], [2.06062, 1.526, 7.919465], [13.149937, 1.526, 13.73833], [1.238625, 0.0, 3.116256], [12.307953, 0.0, 8.780145], [7.783138, 1.526, 3.389267], [6.539985, 1.526, 9.100096], [5.406261, 0.0, 4.198936], [4.144182, 0.0, 9.877061], [11.501268, 1.526, 4.236258], [10.252088, 1.526, 9.926873], [9.408895, 0.0, 5.124836], [8.170146, 0.0, 10.816698], [2.960213, 1.526, 5.162969], [13.995155, 1.526, 10.852605], [7.726128, 0.0, 1.846883], [6.500631, 0.0, 7.584426], [5.190704, 0.0, 13.23206], [1.440203, 1.526, 1.700987], [12.501653, 1.526, 7.348073], [11.295788, 1.526, 13.080043], [3.302875, 0.0, 3.78647], [2.022358, 0.0, 9.477864], [9.660061, 1.526, 3.985844], [8.422269, 1.526, 9.675364], [11.061962, 0.0, 1.228823], [9.784411, 0.0, 6.875923], [8.549889, 0.0, 12.562083], [4.693183, 1.526, 1.04447], [3.459807, 1.526, 6.817419], [14.479557, 1.526, 12.525426], [12.376813, 0.0, 4.479862], [11.130096, 0.0, 10.175832], [6.349803, 1.526, 4.564146], [5.090223, 1.526, 10.240827], [10.320158, 0.0, 17.611991], [8.949259, 0.0, 23.213099], [4.259022, 1.526, 17.43655], [15.243314, 1.526, 23.031681], [14.1037, 0.0, 18.36073], [12.739743, 0.0, 23.950611], [8.208493, 1.526, 18.495228], [6.847127, 1.526, 24.082364], [5.936555, 0.0, 19.568115], [16.898656, 0.0, 25.167081], [11.81181, 1.526, 19.40583], [10.446163, 1.526, 25.006673], [11.178869, 0.0, 14.52891], [9.850018, 0.0, 20.18287], [8.491044, 0.0, 25.792495], [5.137371, 1.526, 14.734151], [16.13918, 1.526, 20.310222], [14.774553, 1.526, 25.929954], [14.905953, 0.0, 15.439091], [13.570736, 0.0, 21.049341], [12.215212, 0.0, 26.641121], [9.024081, 1.526, 15.61303], [7.643187, 1.526, 21.217617], [6.250099, 1.526, 26.770472], [6.86652, 0.0, 16.38803], [5.477073, 0.0, 22.007351], [16.45146, 0.0, 27.667402], [12.750533, 1.526, 16.235673], [11.409956, 1.526, 21.860715], [10.107828, 1.526, 27.505221], [3.866936, 0.0, 18.778251], [14.84538, 0.0, 24.379666], [10.021278, 1.526, 18.762499], [8.661441, 1.526, 24.356493], [13.003295, 0.0, 15.114482], [11.681802, 0.0, 20.763903], [10.323252, 0.0, 26.380916], [7.163703, 1.526, 15.292628], [5.763328, 1.526, 20.924476], [16.710634, 1.526, 26.559487], [7.224224, 0.0, 18.193282], [5.856126, 0.0, 23.801505], [13.108999, 1.526, 18.041905], [11.748877, 1.526, 23.655776], [9.919886, 0.0, 15.863426], [8.549227, 0.0, 21.469021], [7.142513, 0.0, 27.024483], [3.571949, 1.526, 15.770346], [14.580775, 1.526, 21.350195], [13.213336, 1.526, 26.961795]]}}, "run_times": ["r²SCAN relaxation of a strained layer in the DFT code, 2 runs (20 atoms): 30 to 53 s each on 16 vCPUs (AMD EPYC).", "r²SCAN bands and permittivity of a strained layer in the DFT code, 2 runs (20 atoms): 79 to 163 s each on 16 vCPUs (AMD EPYC, Intel Xeon).", "r²SCAN, HSE06, dielectric-dependent hybrid and spin–orbit levels of a strained layer in the DFT code, 2 runs (20 atoms): 108 to 152 s each on 16 vCPUs (AMD EPYC, Intel Xeon).", "r²SCAN relaxation of the superlattice (100 atoms): 178 s on 16 vCPUs (Intel Xeon)."]}